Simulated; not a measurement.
{"formula": "C20H14ClNO2", "space_group": "P-1", "property": "Bader charges", "method": {"name": "r²SCAN+rVV10, with Bader's analysis of the density", "program": "our DFT code", "known_error": "In our tests on over 100 crystals, our DFT code's and VASP's mean charges of an element differed by 0.01 e in the median, and by about 0.3 e at most, in perchlorates, where our DFT code's match a calculation with all the electrons."}, "notes": ["Sites are numbered by element in the order of the structure's list, and are given only where an element's atoms differ by 0.05 e or more.", "A Bader charge is not an oxidation state: in a salt it's usually smaller, and in an alloy it also counts how the atoms share the space.", "Our own script averages the atoms' charges, and gives any maximum of the density on a bond between two like atoms of a non-metal or metalloid to those atoms.", "The remaining notes are on the crystal's structure and ground state.", "In a crystal of molecules, the gap in r²SCAN+rVV10 was typically 35 to 45% narrower than by G₀W₀ in our tests."], "values": {"mean_charges_e": {"C": 0.12, "H": 0.11, "O": -1.2, "N": -1.34, "Cl": -0.24}, "charges_of_unlike_sites_e": {"C1": -0.03, "C2": -0.06, "C3": -0.05, "C4": -0.02, "C5": -0.05, "C6": -0.03, "C7": -0.02, "C8": 0.0, "C9": 0.03, "C10": -0.02, "C11": 0.65, "C12": 0.59, "C13": 0.44, "C14": -0.02, "C15": 0.06, "C16": -0.04, "C17": -0.04, "C18": 0.02, "C19": -0.03, "C20": 1.02, "H1": 0.07, "H2": 0.05, "H3": 0.1, "H4": 0.05, "H5": 0.07, "H6": 0.06, "H7": 0.07, "H8": 0.08, "H9": 0.1, "H10": 0.07, "H11": 0.63, "H12": 0.07, "H13": 0.08, "H14": 0.1}, "mean_basin_volumes_Å3": {"C": 10.3, "H": 6.1, "O": 17.3, "N": 15.0, "Cl": 31.5}}, "structure": {"cell": {"a": 7.216, "b": 10.661, "c": 10.425, "alpha": 74.58, "beta": 92.82, "gamma": 83.12}, "sites": [["C", "2i", 0.0252, 0.1196, 0.3376], ["C", "2i", 0.1133, -0.0077, 0.3524], ["C", "2i", 0.132, 0.221, 0.3283], ["C", "2i", 0.1618, 0.331, 0.9764], ["C", "2i", 0.1848, 0.4146, 0.8539], ["C", "2i", 0.1815, 0.1955, 0.9922], ["C", "2i", 0.223, 0.6341, 0.35], ["C", "2i", 0.2222, 0.3656, 0.7439], ["C", "2i", 0.236, 0.7099, 0.2212], ["C", "2i", 0.2201, 0.144, 0.8862], ["C", "2i", 0.2415, 0.4548, 0.6169], ["C", "2i", 0.2374, 0.2282, 0.7609], ["C", "2i", 0.2826, 0.4984, 0.3869], ["C", "2i", 0.3077, 0.9665, 0.3571], ["C", "2i", 0.3079, 0.6504, 0.1273], ["C", "2i", 0.3276, 0.1954, 0.3343], ["C", "2i", 0.3587, 0.4414, 0.291], ["C", "2i", 0.3714, 0.5169, 0.1617], ["C", "2i", 0.4147, 0.0675, 0.3479], ["C", "2i", 0.4461, 0.2998, 0.3274], ["H", "2i", 0.0277, 0.9139, 0.3611], ["H", "2i", 0.0644, 0.3202, 0.3174], ["H", "2i", 0.1258, 0.8604, 0.6649], ["H", "2i", 0.1294, 0.3697, 0.06], ["H", "2i", 0.162, 0.6808, 0.4216], ["H", "2i", 0.1749, 0.5199, 0.8403], ["H", "2i", 0.1656, 0.1298, 0.0889], ["H", "2i", 0.1868, 0.8142, 0.1921], ["H", "2i", 0.236, 0.5585, 0.6139], ["H", "2i", 0.235, 0.039, 0.8977], ["H", "2i", 0.2732, 0.2547, 0.5779], ["H", "2i", 0.3769, 0.8678, 0.3688], ["H", "2i", 0.4304, 0.4709, 0.0893], ["H", "2i", 0.4342, 0.9518, 0.6483], ["O", "2i", 0.2651, 0.1777, 0.6576], ["O", "2i", 0.3828, 0.7241, 0.6546], ["N", "2i", 0.2693, 0.4131, 0.5125], ["Cl", "2i", 0.317, 0.7432, 0.9643]], "relaxed_in": "r²SCAN+rVV10", "starting_structure": "a measured one from the Crystallography Open Database"}, "ground_state": {"method": "r²SCAN+rVV10", "program": "our DFT code", "energy_above_hull_meV_per_atom": 250, "magnetic_order": "none"}, "notes_on_the_results": {"notes": ["The basins leave out 3% of the cell, where the density is under 0.001 electrons per bohr³.", "The remaining notes are on the crystal's structure and ground state.", "Its volume ends 7% smaller than in the measured structure from which it began. The calculation leaves out thermal and zero-point expansion."]}, "run_times": {"this_property": ["Our DFT code, r²SCAN+rVV10 single point with Bader charges (76 atoms, 54 k-points): 88 s on 16 vCPUs (Intel Xeon)."]}}